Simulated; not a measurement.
{"conductor": "Al3Sc (L12)", "boundary": "Σ3 (112)[1-10] symmetric tilt boundary", "disorientation_deg": 60.0, "guest": "S in place of Al", "series": ["The resistance that guests add to the Σ3 (112)[1-10] symmetric tilt boundary of Al3Sc (L12)", "The resistance that S adds to conductors' grain boundaries"], "method": "Landauer transmission at zero bias between two semi-infinite perfect crystals, from plane-wave PAW DFT in our DFT code, in r²SCAN, PBEsol and LAK (the meta-GGA of Lebeda, Aschebrock and Kümmel), all on one structure. The junction's potential comes from a slab of 236 atoms, with about 15 Å or more of each crystal, k-points that span 38 Å or more, a Gaussian smearing of 0.1 eV and no search for lower electronic states. Each crystal's potential comes from a bulk run of its own. The plane waves fade out smoothly around 330 eV in r²SCAN, 300 eV in PBEsol and 570 eV in LAK. The conductance per area, G, is averaged over the electrons' energies at 300 K, with the atoms at rest, and is summed over 436 inequivalent k-points in r²SCAN, which the program refined. With G₁ and G₂ the perfect crystals' ballistic conductances, the specific resistance is 1/G − (1/G₁ + 1/G₂)/2, a formula that takes the arriving electrons' directions to be randomised. 1 fΩ m² is 10⁻¹⁵ Ω m². Those sizes and methods are of the cell with 1.22 guests per nm². The clean boundary has the same cutoffs, in its own repeat.", "structure_found_by": "The clean boundary is flat, ordered and at 0 K. 9,263 trials on interatomic potentials, ranked by the learned potential PET-MAD, proposed its forms, at the crystal's own composition. r²SCAN relaxed the best in a periodic bicrystal, whose boundaries are about 13 Å apart, and this is the lowest that ended soundly, or the simplest that ties with it. It was then set between two perfect crystals at r²SCAN's lattice, which were held at the offset of that bicrystal's grains, and r²SCAN relaxed the 19 Å between them again, in a slab with about 7 Å or more of each. At 0.61 guests per nm², a learned potential proposed the guest's sites, r²SCAN relaxed 7 of them, and the lowest sound one was taken. Each denser cell starts from that site in a smaller repeat, with no new search, so it needn't be the lowest form at its coverage, and whether it would form wasn't calculated. Every cell was relaxed as a bicrystal with guests at one of its two boundaries, whose grains could part and slide, and then between perfect crystals as the clean one was. The guests are an ordered array, and not a random one. The dilute guest had no moment over 0.1 μB, so no cell has spin.", "tests": "On 15 ordered grain boundaries in 11 conductors, 25 Å of each crystal in the slab changed the resistance by at most 0.5%. Relaxing a region about 10 Å thicker around each of those boundaries changed its resistance by at most 2%. As a second code, SIESTA with TBtrans repeated 200 of our smaller ordered boundaries in PBEsol, on the same structures and by the same formula. Of those, 95 had a guest, and 183 were drawn at random. It gave no result on 2 more. Our DFT code's whole resistance differed from SIESTA's by a median 1.3%, and by at most 20%. In seven null tests, in which the guest was the host's own atom in a shaken supercell, the resistance came within 1.5% of the clean boundary's, and our margin for a real change is twice that. Without the refined run, what the guests add in the main method moved by a median 0.2% of the clean boundary's resistance, and by at most 3%, in 51 cells of 19 cases. A null test at copper's coherent twin was then 3.6% off, so without that run the margin is 7% at a boundary that reflects under a tenth.", "lab_check": "We found no usable measurement of what a known amount of an impurity adds to a boundary's resistance. On elemental metals' clean boundaries this method missed its lab check, as in earlier studies, since real polycrystals resisted up to several times as much.", "the_dilute_site": {"about": "In r²SCAN, PBEsol and RPBE, on r²SCAN's structures, scaled to each method's lattice, at a fixed length and at 0 K. A negative energy favours the boundary over the guest's lowest such site in the bulk. In 20 tests, twice the area moved such an energy by about 0.04 eV on average (3 to 6% of the mean size), and by 0.2 eV at most. The lab check above isn't of these energies.", "sort": "in place of Al", "distance_from_the_boundary's_plane_A": 0.47, "segregation_energy_eV": {"r²SCAN": -1.53, "PBEsol": -1.39, "RPBE": -1.26}}, "by_coverage": [{"guests_per_nm2": 0.61, "guests'_spacing_along_their_rows_and_between_those_A": [13.6, 12.1], "doubts": ["Some of these results are doubtful; see the notes after them."], "results": {"r²SCAN": {"specific_resistance_fOhm_m2": 1.81, "conductance_per_fOhm_m2": 0.2784, "perfect_crystal's_ballistic_conductance_per_fOhm_m2": 0.562, "percent_of_channels_reflected": 50.5, "program's_estimate_of_the_k_sum's_error_in_the_conductance_percent": 0.6}, "PBEsol": {"specific_resistance_fOhm_m2": 1.77, "conductance_per_fOhm_m2": 0.2821, "perfect_crystal's_ballistic_conductance_per_fOhm_m2": 0.564, "percent_of_channels_reflected": 50.0, "program's_estimate_of_the_k_sum's_error_in_the_conductance_percent": 0.8}, "LAK": {"specific_resistance_fOhm_m2": 1.82, "conductance_per_fOhm_m2": 0.2776, "perfect_crystal's_ballistic_conductance_per_fOhm_m2": 0.561, "percent_of_channels_reflected": 50.5, "program's_estimate_of_the_k_sum's_error_in_the_conductance_percent": 0.6}}, "clean_boundary's_specific_resistance_fOhm_m2": {"r²SCAN": 1.78, "PBEsol": 1.74, "LAK": 1.77}, "added_resistance_fOhm_m2": {"r²SCAN": 0.03, "PBEsol": 0.04, "LAK": 0.05}, "added_as_percent_of_the_clean": {"r²SCAN": 2, "PBEsol": 2, "LAK": 3}, "agreement": "The change is within our margin of 3% in every method.", "in_r²SCAN": {"guest's_neighbours_within_1.25_times_its_shortest_bonds_A": {"Sc": [2.61, 2.61, 2.61, 2.66], "Al": [2.72, 2.81, 3.0, 3.07, 3.14, 3.15]}, "widening_over_the_clean_boundary_A": -0.01, "grains'_slide_from_the_start_A": 0.02, "largest_change_in_a_distance_under_3.5_A_from_the_start_A": 0.01, "guest's_Bader_charge_e": -1.56}, "notes_on_the_results": {"doubts": ["In r²SCAN and PBEsol and LAK this cell or the clean one lacks the second, refined self-consistent run, so their difference is less sure.", "In the transmission's longer slab r²SCAN leaves a force of 0.10 eV/Å on a relaxed atom."]}}, {"guests_per_nm2": 1.22, "guests'_spacing_along_their_rows_and_between_those_A": [7.1, 11.6], "doubts": ["Some of these results are doubtful; see the notes after them."], "results": {"r²SCAN": {"specific_resistance_fOhm_m2": 1.79, "conductance_per_fOhm_m2": 0.2802, "perfect_crystal's_ballistic_conductance_per_fOhm_m2": 0.562, "percent_of_channels_reflected": 50.1, "program's_estimate_of_the_k_sum's_error_in_the_conductance_percent": 0.8}, "PBEsol": {"specific_resistance_fOhm_m2": 1.75, "conductance_per_fOhm_m2": 0.284, "perfect_crystal's_ballistic_conductance_per_fOhm_m2": 0.565, "percent_of_channels_reflected": 49.7, "program's_estimate_of_the_k_sum's_error_in_the_conductance_percent": 0.9}, "LAK": {"specific_resistance_fOhm_m2": 1.81, "conductance_per_fOhm_m2": 0.2786, "perfect_crystal's_ballistic_conductance_per_fOhm_m2": 0.561, "percent_of_channels_reflected": 50.3, "program's_estimate_of_the_k_sum's_error_in_the_conductance_percent": 0.9}}, "clean_boundary's_specific_resistance_fOhm_m2": {"r²SCAN": 1.78, "PBEsol": 1.74, "LAK": 1.77}, "added_resistance_fOhm_m2": {"r²SCAN": 0.01, "PBEsol": 0.01, "LAK": 0.03}, "added_as_percent_of_the_clean": {"r²SCAN": 1, "PBEsol": 1, "LAK": 2}, "agreement": "The change is within our margin of 3% in every method.", "in_r²SCAN": {"guest's_neighbours_within_1.25_times_its_shortest_bonds_A": {"Sc": [2.61, 2.61, 2.62, 2.64], "Al": [2.68, 2.87, 3.0, 3.03, 3.19, 3.21]}, "widening_over_the_clean_boundary_A": -0.01, "grains'_slide_from_the_start_A": 0.08, "largest_change_in_a_distance_under_3.5_A_from_the_start_A": 0.15, "guest's_Bader_charge_e": -1.56}, "notes_on_the_results": {"doubts": ["In r²SCAN and PBEsol and LAK this cell or the clean one lacks the second, refined self-consistent run, so their difference is less sure.", "In the transmission's longer slab r²SCAN leaves a force of 0.10 eV/Å on a relaxed atom."]}}], "the_boundary": {"about": "In r²SCAN, for the clean boundary in the periodic bicrystal. A bond joins unlike atoms within 3.61 Å. An atom is disturbed if its neighbours lie, as a root mean square, over a tenth of the shortest bond from their places in either grain.", "lattice_constants_A": [4.087, 4.087, 4.087], "energy_J_m2": 0.94, "excess_volume_A3_per_A2": 0.29, "repeat's_area_A2": 81.8, "the_boundary's_plane_is": "no mirror or glide plane", "disturbed_atoms_per_nm2": 31.8, "net_bonds_missing_per_nm2": 4.9, "shortest_distances_A": {"bicrystal": {"Al–Al": 2.67, "Al–Sc": 2.76, "Sc–Sc": 3.05}, "bulk": {"Al–Al": 2.89, "Al–Sc": 2.89, "Sc–Sc": 4.09}}}, "structure_at_1.22_guests_per_nm2": {"guest's_place_among_the_atoms_between_counted_from_0": 48, "repeat_in_the_plane_A": [[11.5587, 0.0, 0.0], [0.0, 7.0782, 0.0]], "lower_crystal": {"fills_the_heights_below_A": 3.109, "vectors_A": [[5.7793, 0.0, 0.0], [0.0, 7.0782, 0.0], [-2.8897, 2.3594, 1.6684]], "atoms_A": [["Sc", 5.778, 2.253, 6.029], ["Al", 4.333, 2.253, 8.531], ["Al", 7.222, 2.253, 8.531], ["Al", 5.778, 4.612, 7.697]]}, "atoms_between_A": [["Al", 1.448, 2.255, 3.519], ["Al", 4.33, 2.255, 3.525], ["Al", 7.227, 2.255, 3.525], ["Al", 10.109, 2.256, 3.522], ["Al", -0.001, 6.964, 4.366], ["Al", 5.779, 6.964, 4.364], ["Sc", 8.669, 6.967, 4.36], ["Sc", 2.887, 6.964, 4.355], ["Al", 10.118, 4.615, 5.205], ["Al", 1.444, 4.61, 5.202], ["Al", 4.341, 4.607, 5.206], ["Al", 7.223, 4.607, 5.206], ["Al", 8.673, 2.248, 6.025], ["Al", 2.887, 2.252, 6.005], ["Sc", 5.786, 2.241, 6.031], ["Sc", -0.006, 2.253, 6.015], ["Al", 4.334, 6.944, 6.86], ["Al", 1.439, 6.957, 6.867], ["Al", 10.113, 6.963, 6.872], ["Al", 7.234, 6.953, 6.869], ["Sc", 8.66, 4.607, 7.731], ["Al", -0.002, 4.613, 7.734], ["Sc", 2.901, 4.599, 7.742], ["Al", 5.782, 4.584, 7.745], ["Al", 4.337, 2.211, 8.469], ["Al", 1.427, 2.244, 8.475], ["Al", 10.103, 2.24, 8.51], ["Al", 7.249, 2.223, 8.532], ["Sc", 5.784, 6.928, 9.339], ["Al", 2.902, 6.935, 9.364], ["Al", 8.647, 6.954, 9.381], ["Sc", -0.009, 6.983, 9.404], ["Al", 10.111, 4.637, 10.241], ["Al", 1.508, 4.681, 10.332], ["Al", 4.363, 4.639, 10.47], ["Al", 7.243, 4.634, 10.486], ["Sc", 2.878, 2.251, 10.815], ["Al", 5.769, 2.226, 10.878], ["Al", 0.042, 2.326, 10.936], ["Sc", 8.745, 2.259, 11.017], ["Al", 9.97, 6.84, 11.848], ["Al", 1.531, 6.992, 11.9], ["Al", 4.329, 6.965, 11.906], ["Al", 7.189, 6.969, 11.925], ["Sc", 11.504, 4.724, 12.846], ["Al", 4.333, 2.46, 13.142], ["Al", 6.981, 2.463, 13.176], ["Al", 1.593, 2.332, 13.195], ["S", 9.975, 2.638, 13.283], ["Sc", 2.893, 4.857, 13.65], ["Al", 5.714, 4.979, 13.678], ["Sc", 8.544, 4.82, 13.69], ["Al", 1.303, 0.029, 14.588], ["Al", 10.1, 7.008, 14.625], ["Al", 7.13, 0.135, 14.65], ["Al", 4.299, 0.137, 14.656], ["Sc", 11.436, 2.438, 15.442], ["Al", 8.542, 2.508, 15.545], ["Al", 2.828, 2.513, 15.552], ["Sc", 5.702, 2.515, 15.586], ["Al", 1.315, 4.833, 16.183], ["Al", 10.027, 4.824, 16.269], ["Al", 4.255, 4.874, 16.266], ["Al", 7.131, 4.879, 16.278], ["Sc", 8.603, 0.118, 17.13], ["Al", 11.478, 0.089, 17.123], ["Sc", 2.796, 0.096, 17.139], ["Al", 5.699, 0.106, 17.148], ["Al", 1.352, 2.46, 17.958], ["Al", 10.046, 2.46, 17.973], ["Al", 4.247, 2.464, 18.006], ["Al", 7.147, 2.47, 18.009], ["Al", 2.802, 4.819, 18.784], ["Sc", 11.482, 4.824, 18.781], ["Al", 8.593, 4.824, 18.785], ["Sc", 5.693, 4.831, 18.796], ["Al", 4.247, 0.099, 19.647], ["Al", 1.359, 0.099, 19.636], ["Al", 10.035, 0.1, 19.64], ["Al", 7.145, 0.102, 19.647], ["Al", 5.697, 2.47, 20.494], ["Al", 11.476, 2.466, 20.475], ["Sc", 8.592, 2.464, 20.476], ["Sc", 2.803, 2.464, 20.472], ["Al", 7.147, 4.827, 21.311], ["Al", 4.244, 4.829, 21.309], ["Al", 1.365, 4.827, 21.306], ["Al", 10.028, 4.829, 21.307], ["Al", 8.588, 0.108, 22.149], ["Al", 2.807, 0.108, 22.148], ["Sc", 11.477, 0.107, 22.141], ["Sc", 5.698, 0.106, 22.146]], "upper_crystal": {"fills_the_heights_above_A": 22.57, "vectors_A": [[-5.7793, 0.0, 0.0], [0.0, -7.0782, 0.0], [2.8897, -2.3594, 1.6684]], "atoms_A": [["Sc", 5.698, 4.832, 18.816], ["Al", 7.143, 4.832, 21.319], ["Al", 4.253, 4.832, 21.319], ["Al", 5.698, 2.473, 20.484]]}}, "run_times": ["r²SCAN relaxation between two leads, in our DFT code (156 atoms): 12 s on one H200.", "r²SCAN relaxation of a bicrystal and its third vector, in our DFT code, 4 runs (120 to 240 atoms): 41 to 258 s each on 32 vCPUs (AMD EPYC 9755, Intel Xeon).", "r²SCAN relaxation between two leads, in our DFT code, 2 runs (156 to 312 atoms): 189 to 196 s each on 32 vCPUs (AMD EPYC, AMD EPYC 9755).", "r²SCAN transmission in our DFT code (472 atoms): 408 s on one H100.", "PBEsol transmission in our DFT code (472 atoms): 331 s on one H100.", "LAK transmission in our DFT code (472 atoms): 3,231 s on one H100.", "r²SCAN transmission in our DFT code, 2 runs (236 atoms): 1,796 to 1,849 s each on 32 vCPUs (AMD EPYC, Intel Xeon).", "PBEsol transmission in our DFT code, 2 runs (236 atoms): 1,338 to 2,206 s each on 32 vCPUs (AMD EPYC, Intel Xeon).", "LAK transmission in our DFT code, 2 runs (236 atoms): 2,764 to 22,320 s each on 32 vCPUs (AMD EPYC, Intel Xeon)."]}